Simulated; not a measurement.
{"formula": "SrCuScSe3", "space_group": "P2_1/m", "property": "point defect", "of": {"defect": "Mg on Cu's site"}, "method": {"name": "r²SCAN supercell at one k-point, searched from several starting structures in PBEsol, corrected for its size, and set against HSE06's band edges", "program": "VASP 6.6.1, with our DFT code for the band edges and the permittivity, and pydefect 0.10.1 for the correction"}, "notes": ["Charges from +1 to −1 were calculated, in a supercell of 48 atoms whose images lie 10.4 Å apart. There, at one mean-value k-point, away from Γ, VASP relaxed ten defect structures with PBEsol, and then, with r²SCAN, the best at each charge that the defect held. A relaxation stops, often at its first step in the second functional, once it is predicted to gain under 4 meV more in the first or 8 meV in the second, and that gain is counted. One that runs out of steps may have up to 50 meV left. The size correction (after Kumagai and Oba) uses a static permittivity of 12.4 to 18.1 by axis.", "Only the nearest neighbours are listed, so longer bonds may be left out.", "The remaining notes are on the crystal's structure and ground state.", "r²SCAN puts Cu's and Ag's filled d levels too high, so such a compound's gap is typically 0.6 to 1.1 eV too narrow, and can close."], "caution": "Some of these results are doubtful; see the notes after them.", "values": {"host_band_gap_eV": 1.3, "stable_charges": [1, 0], "transition_levels": [{"charges": "+1/0", "above_valence_band_eV": 1.27, "below_conduction_band_eV": 0.03, "kind": "shallow donor"}], "formation_energy_with_fermi_level_at_valence_band_top_eV": {"+1": 0.29, "0": 1.56}, "formation_energy_with_fermi_level_in_mid_gap_eV": 0.94, "growth_for_these_energies": {"favours_the_defect": "most", "chemical_potentials_from_elements_at_0_K_eV": {"Mg": -2.2, "Cu": 0.0}, "in_equilibrium_with": ["elemental Cu", "solid SrSe from the Materials Project", "solid SrSc₂Se₄ (structure by analogy)", "solid MgSe from the Materials Project"]}}, "structure": {"cell": {"a": 8.25, "b": 3.975, "c": 8.936, "beta": 105.5}, "sites": [["Sr", "2e", 0.1986, 0.25, 0.2465], ["Cu", "2e", 0.0796, 0.25, 0.5853], ["Sc", "2e", 0.676, 0.25, 0.1618], ["Se", "2e", 0.1067, 0.25, 0.8649], ["Se", "2e", 0.5533, 0.25, 0.8432], ["Se", "2e", 0.7656, 0.25, 0.4726]], "relaxed_in": "r²SCAN", "starting_structure": "a calculated one from the Open Quantum Materials Database"}, "ground_state": {"method": "r²SCAN", "program": "our DFT code", "energy_above_hull_meV_per_atom": 6, "magnetic_order": "none"}, "notes_on_the_results": {"notes": ["Aligned by the mean electrostatic potential, HSE06's valence-band top lies 0.47 eV below r²SCAN's, and its conduction-band bottom 0.18 eV above r²SCAN's, whose gap is 0.65 eV with the supercell's settings. Unless it is said below, a deep level stays put while those edges move, so its depth changes by that edge's shift.", "The level (+1/0) is shallow: no deeper state of its electron was found by a search that began in PBEsol, and a hydrogen-like model with a calculated band mass of 0.57 free-electron masses binds it by roughly 0.032 eV.", "At a charge of +1, it has 4 Se at 2.49 to 2.54 Å and 2 Cu at 2.75 Å, where Cu had 4 Se at 2.45 to 2.52 Å and 2 Cu at 2.63 Å.", "At a charge of −1 the extra electrons spread widely from each of the search's usual starting structures that settled in PBEsol, whose conduction band lies too low. So four distorted starting structures were relaxed again at a k-point where that band lies 0.22 eV higher. None gave a settled structure with those electrons localised in the gap. A DX centre isn't ruled out.", "The remaining notes are on the crystal's structure and ground state.", "The crystal lies 6 meV per atom above another structure of this formula, one from OQMD in space group Cmcm."], "on_the_method": {"known_error": "Twenty donors' levels were 0.15 eV from measured ones on average, but the seven deeper than 0.1 eV were 0.4 off and the worst 1.4; formation energies were 0.5 eV off for Schottky and Frenkel pairs, nearly all in halides, and a like calculation of neutral oxygen vacancies was 0.8 eV off."}}, "run_times": {"this_property": ["Our DFT code, r²SCAN single point (12 atoms, 36 k-points): 12 s on 4 vCPUs (AMD EPYC).", "Our DFT code, HSE06 single point with band energies (12 atoms, 48 k-points, bands at 1 k-point): 1.7 min on 16 vCPUs (AMD EPYC).", "Our DFT code, r²SCAN single point with band energies (12 atoms, 72 k-points, bands at 4 k-points): 20 s on 4 vCPUs (AMD EPYC).", "Our DFT code, r²SCAN DFPT Γ-point phonons, permittivity and Born charges with their ground state (12 atoms, 144 k-points, further k-points of its own for the field's response): 2.5 min on 16 vCPUs (AMD EPYC).", "pydefect, finite-size charge corrections, 9 runs: 2 to 3 s each on 4 vCPUs (AMD EPYC), summing to 19 s.", "Its runs, timed or not, include those on the perfect crystal, and any on an element, but not those behind its hull of competing phases."]}}